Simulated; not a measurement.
{"formula": "CeBiOSe2", "space_group": "P4/nmm", "property": "plasma frequency and Fermi velocity", "method": {"name": "r²SCAN", "program": "The DFT code and BoltzTraP2 26.3.1", "known_error": "In our tests on 28 metals, its plasma frequencies missed the measured ones by 13% in the median and were mostly too high, most of all in the magnets Fe and FeSn, at 1.7 and 2.6 times the measured."}, "notes": ["These are the figures of the magnetic order that is given, and can change much with that order.", "Where Ce's 4f states lie at the Fermi level, their correlation can make the real velocity and plasma frequency far lower.", "The remaining notes are on the crystal's structure and ground state.", "r²SCAN leaves the 4f electron of trivalent Ce at the Fermi level, which can make an insulator a metal. A partly filled 4f shell has several states in r²SCAN, and a calculation can end in one that is up to 0.1 eV per atom above the lowest.", "r²SCAN can give a metal moments that are too large, or that the real one lacks, and can choose the wrong order."], "caution": "Some of these results are doubtful; see the notes after them.", "structure": {"origin_choice": 2, "cell": {"a": 4.108, "c": 14.449}, "sites": [["Ce", "2c", 0.25, 0.25, 0.0826], ["Bi", "2c", 0.25, 0.25, 0.6297], ["O", "2a", 0.75, 0.25, 0], ["Se", "2c", 0.25, 0.25, 0.3934], ["Se", "2c", 0.25, 0.25, 0.8156]], "relaxed_in": "r²SCAN", "starting_structure": "a calculated one from the Alexandria database"}, "values": {"plasma_frequency_eV": null, "rms_fermi_velocity_1e5_m_per_s": null, "resistivity_times_mean_free_path_1e-16_ohm_m2": null}, "ground_state": {"method": "r²SCAN", "program": "dft", "energy_above_hull_meV_per_atom": 5, "magnetic_order": "antiferromagnetic", "kind_of_order_is_decided_in_this_method": false}, "notes_on_the_results": {"notes": ["The sums over the Fermi surface are at 300 K, without spin–orbit coupling, averaged over magnetic domains. The plasma frequency is Drude's, unscreened. All electrons are taken to have one mean free path λ, which isn't calculated. Correlations that make electrons heavier are left out. The figures below failed a check, so they are only a guide, and aren't given as values.", "The plasma frequency is 2.72 eV in the ab plane and 0.27 along c, with a root mean square of 2.23. The root-mean-square velocity is 2.31 × 10⁵ m/s. On their own k-mesh, these sums have 0.87 states per eV and atom at the Fermi level.", "The resistivity times λ is 28.4 × 10⁻¹⁶ Ω m² in the ab plane and 806 along c, with a harmonic mean of 41.9.", "The figures for the poorest direction aren't settled, since a plasma frequency differs by 0.27 eV between the two densest k-meshes that were used.", "These figures fail our check of the slopes at some points, where the interpolated ones are about 9% too shallow.", "The remaining notes are on the crystal's structure and ground state.", "The magnetic order is undecided, since the lowest states are too close to rank with confidence.", "In its magnetic order, a distortion strains the crystal by up to 1.0%, which is averaged out in the structure that is given."]}, "run_times": {"this_property": ["r²SCAN single point with band energies, 47 runs (20 atoms, 180 k-points, spin-polarised): from 1.7 min (bands at 49 k-points) to 20 min (bands at 320 k-points) on 16 vCPUs, summing to 8.3 h.", "BoltzTraP2, band interpolation and Boltzmann transport, 5 runs (20 atoms, 12 bands): from 4 s (124 irreducible k-points) to 44 s (2,320 irreducible k-points) on 4 vCPUs (AMD EPYC), summing to 69 s.", "BoltzTraP2, band interpolation and Boltzmann transport, 2 runs (20 atoms, 12 bands): 2.0 min (6,525 irreducible k-points) and 10 min (14,154 irreducible k-points) on 32 vCPUs.", "Together these used 139 vCPU-hours."]}}